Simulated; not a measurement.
{"capacitor": "A film of wurtzite AlN (0001), 8 cation planes thick, at the polar bulk's lattice, between Al(110) electrodes", "model": "It's a periodic stack at 0 K, which starts as one domain with abrupt, coherent interfaces, though the search may move their outermost anions. One slab of the electrode joins the film's top to the next image's bottom, which shorts the capacitor. The cell's area is 41.6 Å², each plane has 5 of the film's cations, and the electrodes are strained onto it. Unless a change is named, the film starts stoichiometric, in whole bilayers. Polarisation is counted from the flat, layered form's, so it points to the metal-polar face.", "method": "Plane-wave PAW DFT in VASP 6.6.1 at 520 eV, with 4 irreducible k-points, Gaussian smearing of 0.15 eV and no spin. For each face the learned potential PET-MAD proposed structures, from a basin-hopping search of the registry and the outermost atoms' places, at one orientation of the electrode. Where it found several low ones, they were ranked by three DFT steps each, in a film of 6 cation planes whose middle was held as in the bulk. The whole stack's atoms and its third cell vector were then relaxed in r²SCAN+rVV10, with PET-MAD proposing the steps. Every other method is a single point on that structure. A barrier is the distance from the Fermi level to the film's band edge, extrapolated to its outermost cations along the straight line of the electrostatic potential at its middle's atoms, whose slope is the field. In a polar (001) fluorite that line is fitted with a tail from each face, which falls to 31% a plane, so its field is the one that the middle would have without the faces' distortions. r²SCAN+rVV10's edges are those of a crystal that repeats the film's middle, on a Γ-centred mesh and without spin–orbit coupling. Each other method's edges are those, moved by its difference from r²SCAN+rVV10 in the bulk. r²SCAN+rVV10, PBEsol, LDA and RPBE, whose gaps are too small, are each self-consistent in the whole stack, as is TASK, whose gap is wider. The values with HSE06's edges keep r²SCAN+rVV10's potential and Fermi level in the stack. The polarisation is the Berry phase of the crystal that repeats the middle, and the displacement field adds the electrons' response to the film's field, by PBEsol's optical permittivity. A layer's offset is null where it lacks a fifth or more of the bulk's anions. A contact is a pair within 1.2 times the sum of its covalent radii, and isn't a bond where anions lie between two metals.", "known_errors": "These ideal interfaces miss our marks against measured ones, which are rough, oxidised and full of defects. Our 52 barriers with HSE06's edges are a mean of 0.6 eV (28%) off, counting three that we couldn't calculate as wholly wrong, and their changes between electrodes 0.47 eV (94%), with 71% of signs right. In GaN the Fermi level always came out too near the valence band, by up to 1.2 eV. In our own tests, HSE06 in the whole stack differed from its edges alone by a mean of 0.15 eV, and by up to 0.7 (25%). An electrode twice as thick moved two stacks' barriers by up to 0.07 eV (3%), and Quantum ESPRESSO matched VASP's PBEsol barriers to a mean of 0.01 eV (under 1%). The barriers' changes on switching also miss our mark. Eight are a mean of 0.7 eV (130%) from measured ones, which is worse than guessing no change. SrRuO₃'s screening length on BaTiO₃ is 2.1 and 3.4 times two measured ones. An electrode twice as thick moved two stacks' changes by 0.05 eV (14 and 10%). Faces of nearly the same energy can have very different barriers, and the search can miss a lower one. Between HfO₂, Hf₀.₅Zr₀.₅O₂ and ZrO₂ on one electrode, beyond the usual shift between those films, 30% of the barriers differed by over 0.25 eV (14% of their mean), and the worst by 2.5 eV, which can reverse the change on switching. So such a difference may come from the face that was found, and not from the film or electrode.", "numerical_checks": "The relaxation took 6 DFT points, and left a largest force of 0.021 eV/Å. A single point with spin ended with no moment over 0.05 µB. A finer k-mesh moves PBEsol's barriers by up to 0.076 eV (1.8% of its gap), and the voltage across the film from 0.044 to 0.040 V (by 10%).", "the_film's_bulk": {"lattice": "stress-free", "atoms_in_its_cell": 4, "that_cell's_r²SCAN+rVV10_edges_A": [3.101, 3.101, 4.968], "angles_deg": [90.0, 90.0, 120.0], "gaps_eV": {"r²SCAN+rVV10": 4.93, "PBEsol": 4.22, "LDA": 4.32, "RPBE": 4.34, "TASK": 6.01, "HSE06": 5.67}, "the_polar_phase's_r²SCAN+rVV10_polarisation_across_the_film_uC_per_cm2": 135.2, "its_PBEsol_optical_permittivity": 4.7}, "the_electrodes": {"crystal": "fcc Al", "face": "Al(110)", "r²SCAN+rVV10_bulk_a_b_c_A": [3.984, 3.984, 3.984], "principal_strains_to_fit_the_film_percent": [-2.7, -4.7], "atomic_planes": 7, "atoms_in_its_first_plane": {"Al": 4}}, "on_switching": {"about": "The downward state is the upward one inverted. Each polarity has its own lowest interfaces, so these include any change in their bonding or registry, which a real electrode may not follow. The effective screening length is ε₀ times the barrier's change over the displacement field's, and is negative where that bonding outweighs the imperfect screening.", "either_electrode": {"electron_barrier_with_the_polarisation_pointing_away_less_towards_it_eV": {"r²SCAN+rVV10": -0.04, "PBEsol": -0.04, "LDA": -0.04, "RPBE": -0.05, "TASK": -0.1, "the_methods_agree_in_sign": "too close to tell", "PBEsol_on_a_finer_k-mesh": -0.04}, "r²SCAN+rVV10_effective_screening_length_A": -0.001}}, "polarised_upwards": {"outcome": "It stays polar, with 100% of the bulk's polarisation across its middle.", "between_the_outermost_cation_planes_A": 17.43, "barriers_at_the_bottom_and_top_eV": {"HSE06's edges on r²SCAN+rVV10's line-up": {"for_electrons": [2.53, 2.57], "for_holes": [3.14, 3.1]}, "r²SCAN+rVV10": {"for_electrons": [2.43, 2.47], "for_holes": [2.49, 2.45]}, "PBEsol": {"for_electrons": [1.98, 2.02], "for_holes": [2.24, 2.2]}, "LDA": {"for_electrons": [2.05, 2.09], "for_holes": [2.27, 2.23]}, "RPBE": {"for_electrons": [2.08, 2.12], "for_holes": [2.26, 2.22]}, "TASK": {"for_electrons": [3.17, 3.27], "for_holes": [2.83, 2.73]}, "PBEsol_on_a_finer_k-mesh": {"for_electrons": [1.9, 1.94], "for_holes": [2.32, 2.28]}}, "upward_field_in_the_film_MV_per_cm": {"r²SCAN+rVV10": 0.2, "PBEsol": 0.3, "LDA": 0.2, "RPBE": 0.3, "TASK": 0.6}, "r²SCAN+rVV10_in_the_middle": {"upward_polarisation_of_its_structure_at_no_field_uC_per_cm2": 135.4, "upward_displacement_field_uC_per_cm2": 135.5, "strain_across_the_film_percent": 0.1}, "r²SCAN+rVV10_cation_planes_from_the_bottom": {"height_A": [0.0, 2.49, 4.97, 7.45, 9.94, 12.43, 14.91, 17.43], "cations'_offset_above_their_layer's_anions_A": [0.6, 0.59, 0.59, 0.59, 0.59, 0.59, 0.59, 0.62], "that_offset_in_the_bulk_A": [0.59, 0.59, 0.59, 0.59, 0.59, 0.59, 0.59, 0.59], "states_at_the_Fermi_level_per_eV_and_cation": [0.0053, 0.00068, 6.7e-05, 1.3e-05, 8.2e-05, 0.00048, 0.0058, 0.051], "cations'_mean_Bader_charge_e": [2.39, 2.4, 2.4, 2.4, 2.4, 2.4, 2.39, 2.15]}, "r²SCAN+rVV10_interfaces": {"bottom": {"outermost_cations_to_the_electrode's_first_plane_A": 2.4, "that_plane's_buckling_A": 0.35, "outermost_non-metals'_heights_beyond_those_cations_A": {"N": [0.57, 0.59, 0.59, 0.61, 0.61]}, "contacts_from_the_film_to_the_electrode": [{"pair": "N–Al", "per_nm2": 12.0, "shortest_and_mean_A": [1.92, 2.0]}, {"pair": "Al–Al", "per_nm2": 7.2, "shortest_and_mean_A": [2.54, 2.75]}], "Bader_charge_of_the_electrode's_nearer_half_e_per_nm2": 6.64, "outermost_non-metals'_mean_Bader_charges_e": {"N": -2.39}, "search": "PET-MAD relaxed 192 structures, and DFT tried 4. In J/m² over the chosen one they had 0.00, 0.03, 0.33, 0.47 in r²SCAN+rVV10, roughly, and 0.00, 0.04, 0.21, 0.27 on PET-MAD."}, "top": {"outermost_cations_to_the_electrode's_first_plane_A": 2.5, "that_plane's_buckling_A": 0.12, "outermost_non-metals'_heights_beyond_those_cations_A": {"N": [-0.64, -0.64, -0.6, -0.6, -0.59]}, "contacts_from_the_film_to_the_electrode": [{"pair": "Al–Al", "per_nm2": 9.6, "shortest_and_mean_A": [2.64, 2.69]}], "Bader_charge_of_the_electrode's_nearer_half_e_per_nm2": -3.56, "outermost_non-metals'_mean_Bader_charges_e": {"N": -2.41}, "search": "PET-MAD relaxed 192 structures, and DFT tried 3. In J/m² over the chosen one they had 0.00, 0.00, 0.00 in r²SCAN+rVV10, roughly, and -0.01, -0.01, 0.00 on PET-MAD."}}, "r²SCAN+rVV10_structure": {"formula": "N40Al68", "cell_A": [[0.0, 5.371, 0.0], [-7.752, 2.685, 0.0], [2.657, -2.287, 31.096]], "only_these_atoms_are_printed": "those from 0.7 Å inside the outermost cations' planes to 3.7 Å outside", "atoms_x_y_z_A": "Al -6.26 3.74 -2.49; Al -2.12 1.00 -2.48; Al -2.64 3.70 -2.48; Al -6.26 6.44 -2.14; N -1.67 0.92 -0.61; N -3.11 3.61 -0.61; N -4.84 6.28 -0.59; N -7.69 6.28 -0.59; N -6.26 3.60 -0.57; Al -4.69 2.69 -0.04; Al -0.08 5.38 -0.04; Al -1.53 2.72 -0.04; Al -3.24 5.41 -0.04; Al -6.26 5.34 0.15; N -0.08 5.39 16.78; N -3.14 5.39 16.78; N -4.75 2.72 16.82; N -6.23 5.40 16.82; N -1.62 2.71 16.84; Al -3.19 3.60 17.42; Al -4.67 6.29 17.42; Al -0.05 3.60 17.42; Al -6.31 3.61 17.43; Al -1.61 0.92 17.44; Al -7.46 4.13 19.87; Al -3.58 1.46 19.88; Al -3.61 4.14 19.97; Al -7.48 6.81 19.99"}}, "run_times": ["r²SCAN+rVV10 relaxation of the film's bulk crystal in VASP (4 atoms): 126 s on 32 vCPUs (AMD EPYC).", "r²SCAN+rVV10, PBEsol, LDA, RPBE, TASK band edges of the film's bulk crystal in VASP (4 atoms): 22 s on 32 vCPUs (AMD EPYC).", "HSE06 band edges of the film's bulk crystal in VASP (4 atoms): 49 s on 32 vCPUs (AMD EPYC).", "r²SCAN+rVV10 Berry phases and PBEsol optical permittivity of the film's bulk crystal in VASP (4 atoms): 206 s on 32 vCPUs (Intel Xeon).", "r²SCAN+rVV10 relaxation of an electrode's bulk crystal in VASP (4 atoms): 194 s on 16 vCPUs (AMD EPYC).", "search for an interface's structure with the learned potential PET-MAD, 2 runs (68 atoms): 262 to 325 s each on 32 vCPUs (AMD EPYC, Intel Xeon).", "first relaxation of a capacitor with the learned potential PET-MAD, 7 runs (88 to 108 atoms): 15 to 23 s each on 8 vCPUs (AMD EPYC).", "r²SCAN+rVV10 relaxation of a capacitor in VASP, with steps from PET-MAD, 7 runs (88 to 108 atoms): 369 to 1,635 s each on 32 vCPUs (AMD EPYC, Intel Xeon).", "r²SCAN+rVV10 single point of a capacitor in VASP, with Bader charges by critic2 (108 atoms): 312 s on 32 vCPUs (AMD EPYC).", "PBEsol, LDA, RPBE single points of a capacitor in VASP (108 atoms): 232 s on 32 vCPUs (AMD EPYC).", "PBEsol single point of a capacitor in VASP (108 atoms): 202 s on 32 vCPUs (AMD EPYC).", "r²SCAN+rVV10 single point of a capacitor with spin in VASP (108 atoms): 679 s on 32 vCPUs (AMD EPYC).", "TASK single point of a capacitor in VASP (108 atoms): 505 s on 32 vCPUs (AMD EPYC).", "r²SCAN+rVV10 band edges and Berry phase of a crystal that repeats the film's middle in VASP (4 atoms): 56 s on 32 vCPUs (AMD EPYC)."]}